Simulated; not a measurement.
{"property": "core-level binding energies and their shifts (XPS)", "surface": "α-cristobalite SiO₂(101) with 2.4 OSiMe₃ and 2.4 OH per nm²", "species": "BuNH2 (butylamine), adsorbed whole. No atom of it is within bonding distance of the surface. It accepts 1 hydrogen bond.", "structure_from": "r²SCAN+rVV10 in our DFT code relaxed it, after a search with a learned potential. It's the lowest structure found in which the adsorbate stays whole, and its reactions, which may lead lower, weren't searched for. In that functional it lies at -0.95 eV from the clean slab and the free adsorbate.", "series": ["Core levels after adsorption of ammonia and the primary amines, RNH2, on α-cristobalite SiO₂(101) with 2.4 OSiMe₃ and 2.4 OH per nm², changing the group R", "Core levels after adsorption of butyl compounds, BuX, on α-cristobalite SiO₂(101) with 2.4 OSiMe₃ and 2.4 OH per nm², changing the head group X", "Core levels after adsorption of BuNH2 on the metals, nitrides and oxides that meet in selective deposition, changing the surface"], "slab": "The slab was cut from the bulk crystal, with two sheets of tetrahedra. Its lowest layers are held at the bulk's places, and their cut bonds are capped with H. Its top was annealed with the learned potential PET-MAD-S 1.6, and r²SCAN+rVV10 then chose among several forms. SiMe₃ took the place of H in half of the silanols. Here its cell has 64 O, 36 Si, 59 H, 16 C and N in all, on 1.63 nm², which makes 0.61 of the added species per nm². The groups are crowded, and this is one of several ways to place them.", "definition": "A binding energy is the energy that takes one electron out of that atom's core shell, with the other electrons relaxed and the nuclei held, as in the main line of an X-ray photoelectron spectrum (XPS). It counts from the clean face's vacuum level, with the substrate's own lines held where they are on the clean face, as spectra are aligned in practice. A measured spectrum counts from the sample's Fermi level, and so lies several eV lower, so it's the distances between the lines here, the substrate's included, that compare with one. A shift is this line less the other, so that a positive one is a higher binding energy. Its initial-state part is the change in the depth of the shell's Kohn–Sham level without a hole, and its final-state part is the rest, which is negative where the hole is better screened. Satellites, multiplets and vibrations are left out.", "method": "Plane-wave PAW DFT in VASP 6.6.1, in r²SCAN, HSE06 and PBEsol, all on that one structure, with a cutoff of 450 eV, real-space projectors, Gaussian smearing of 0.05 eV, the Γ point, and the Coulomb kernel cut off across the vacuum. The PAW files are O, Si_GW, H, C and N_GW. Each energy is the difference of two self-consistent total energies, with and without the hole (ΔSCF). The hole is spherical and has no spin, and the rest of the core is frozen. The runs have no spin. The electron leaves the slab. Our own classical correction turns the thin slab, with a hole in every cell, into a thick solid with one hole. It treats the hole as a charge in a layered dielectric (after Komsa and Pasquarello, Phys. Rev. Lett. 110, 095505, 2013), whose permittivity is the slab's own answer to a field in r²SCAN. With a hole the bands' fillings are held, with few or no empty bands, so VASP's warnings of too few bands and of their order are expected. The energy is minimised until a step gains under 3 meV, or for at most 16 steps (twice, if those still gain over 30), in PBEsol from the ground state's orbitals, and then in each other functional from the last one's. That aims at the state which grows out of the ground state, though where the hole pulls an empty level down, electrons can drift into it. Charges are Bader's, from critic2, and count the hole's own. They're only a rough guide to a shift, since a hole makes its atom's basin swell, and the border between two atoms of one element moves easily. So a species' gain of Bader electrons overstates what the hole draws from the slab, most of all where its atom is bonded to the surface. A bond here is a distance within about 0.4 Å of the sum of two covalent radii.", "scale": "The calculation gives only differences, so each functional is made to match one measured line of each element, which no shift depends on: N 1s at 405.52 eV in NH3 gas (as given by Jana and Herbert, 2023); C 1s at 290.84 eV in CH4 gas (as given by Wang and Chong, 2025); O 1s at 539.9 eV in H2O gas (as given by Ozaki et al., 2016); Si 2p3/2 at 107.1 eV in SiH4 gas (our estimate from the 107.3 eV that Ozaki et al., 2016 give for Si 2p, which we take for the doublet's centre).", "known_errors": "Our lab check was on OH, water and small molecules on oxides, half of them on TiO₂. r²SCAN missed 14 measured shifts between two lines of one element in one sample by 0.30 eV on average, or 11% of their mean size (HSE06 by 0.31 eV and PBEsol by 0.29 eV), and by 1.1 at most, and had the right sign in 14 of the 14 of 0.2 eV or more. It missed 4 distances between lines of unlike elements by 0.34 eV on average, or 0.16% (HSE06 by 0.26 eV and PBEsol by 0.53 eV), and by 0.5 at most. That met our own marks. It had no case like this one, with such a species on this sort of substrate, so these values' errors may be larger. On the molecules by which we chose the PAW files, r²SCAN's shifts differed on average from those of all-electron PySCF, whose whole core relaxes, by 0.04 eV for N (1%; 8 molecules; 0.02 eV in the final-state part alone), 0.05 eV for C (1%; 10 molecules; 0.03 eV in the final-state part alone), 0.03 eV for O (2%; 8 molecules; 0.05 eV in the final-state part alone) and 0.18 eV for Si (7%; 6 molecules; 0.11 eV in the final-state part alone). In tests on a few insulators and semiconductors, a line moved by 0.03 eV on average and 0.16 at most with the holes twice as far apart, at the same coverage (21 holes, in PBEsol); by 0.03 eV on average and 0.10 at most with a thicker slab (9 holes, in PBEsol); by 0.01 eV on average and 0.08 at most with a finer k-mesh (15 holes, in PBEsol); by 0.03 eV on average and 0.13 at most with a cutoff of 600 eV and exact projectors (9 holes, in r²SCAN). Between our thin slabs of one compound, the distance of the substrate's own lines from each other varies by up to about 0.4 eV (0.7 in SrTiO₃). No shift of a surface species from a free molecule was checked against measurements, and such a one also has the error of the face's vacuum level. The lines are for this coverage, and include the field of the species in the other cells. In three PBEsol tests outside metals, a quarter of the coverage moved a line by 0.14 to 0.37 eV, or 14 to 27% of the species' change to the vacuum level. A line also depends on its structure: bonds 0.02 Å shorter moved one molecule's Hf 4f by 0.22 eV.", "substrate": {"about": "Its own lines are of a hole on one atom near the clean slab's middle, which is only 7 Å under its outermost atoms, moved by their initial-state shifts to the mean of that element's atoms there.", "binding_energy_eV": {"Si 2p3/2": {"r²SCAN": 107.84, "HSE06": 107.87, "PBEsol": 107.58}, "O 1s": {"r²SCAN": 537.27, "HSE06": 537.23, "PBEsol": 537.22}}, "electronic_permittivity_in_the_slab's_middle_in_r²SCAN": 2.2, "change_of_the_vacuum_level_from_the_clean_face's_in_r²SCAN_eV": -0.22}, "lines": [{"line": "N 1s", "atom": "N1", "which_is": "N in BuNH2 (which has no bond to the surface), bonded to 2 H and C", "atoms_like_it_with_itself": 1, "bond_lengths_ang": {"H": [1.02, 1.02], "C": [1.47]}, "hydrogen_bonds": ["accepted from O, 1.56 Å from the H"], "height_over_the_clean_face's_outermost_heavy_atom_ang": -2.0, "binding_energy_eV": {"r²SCAN": 404.12, "HSE06": 404.13, "PBEsol": 404.12}, "shifts": [{"from": "free BuNH2's N bonded to 2 H and C", "eV": {"r²SCAN": -0.63, "HSE06": -0.65, "PBEsol": -0.68}, "initial-state_part_in_r²SCAN_eV": 0.65, "final-state_part_in_r²SCAN_eV": -1.28}], "in_r²SCAN": {"bader_charge_without_and_with_the_hole_e": [-1.21, -1.24], "species'_gain_of_bader_electrons_with_the_hole": 0.15, "correction_for_the_hole's_images_already_included_eV": 2.18}}, {"line": "C 1s", "atom": "C2", "which_is": "C in BuNH2 (which has no bond to the surface), bonded to 2 H, N and C", "atoms_like_it_with_itself": 1, "bond_lengths_ang": {"H": [1.09, 1.09], "N": [1.47], "C": [1.52]}, "height_over_the_clean_face's_outermost_heavy_atom_ang": -0.5, "binding_energy_eV": {"r²SCAN": 290.52, "HSE06": 290.55, "PBEsol": 290.51}, "shifts": [{"from": "free BuNH2's C bonded to 2 H, N and C", "eV": {"r²SCAN": -0.74, "HSE06": -0.74, "PBEsol": -0.8}, "initial-state_part_in_r²SCAN_eV": 0.25, "final-state_part_in_r²SCAN_eV": -0.99}], "in_r²SCAN": {"bader_charge_without_and_with_the_hole_e": [0.36, -0.78], "species'_gain_of_bader_electrons_with_the_hole": 0.11, "correction_for_the_hole's_images_already_included_eV": 2.25}}, {"line": "C 1s", "atom": "C3", "which_is": "C in BuNH2 (which has no bond to the surface), bonded to 2 H and 2 C", "atoms_like_it_with_itself": 2, "bond_lengths_ang": {"H": [1.1, 1.1], "C": [1.52, 1.52]}, "height_over_the_clean_face's_outermost_heavy_atom_ang": 0.0, "binding_energy_eV": {"r²SCAN": 289.66, "HSE06": 289.7, "PBEsol": 289.69}, "shifts": [{"from": "free BuNH2's C bonded to 2 H and 2 C (the one at 290.38 eV in r²SCAN, 1.52 and 1.53 Å from its heavy neighbours)", "eV": {"r²SCAN": -0.72, "HSE06": -0.73, "PBEsol": -0.77}, "initial-state_part_in_r²SCAN_eV": 0.16, "final-state_part_in_r²SCAN_eV": -0.88}], "in_r²SCAN": {"bader_charge_without_and_with_the_hole_e": [0.04, -1.09], "species'_gain_of_bader_electrons_with_the_hole": 0.09, "range_of_the_like_atoms'_initial-state_shifts_from_this_one_eV": [0.0, 0.14], "correction_for_the_hole's_images_already_included_eV": 2.3}}, {"line": "C 1s", "atom": "C4", "which_is": "C in BuNH2 (which has no bond to the surface), bonded to 3 H and C", "atoms_like_it_with_itself": 1, "bond_lengths_ang": {"H": [1.09, 1.09, 1.09], "C": [1.52]}, "height_over_the_clean_face's_outermost_heavy_atom_ang": 2.1, "binding_energy_eV": {"r²SCAN": 290.06, "HSE06": 290.08, "PBEsol": 290.05}, "shifts": [{"from": "free BuNH2's C bonded to 3 H and C", "eV": {"r²SCAN": -0.49, "HSE06": -0.49, "PBEsol": -0.53}, "initial-state_part_in_r²SCAN_eV": 0.15, "final-state_part_in_r²SCAN_eV": -0.64}], "in_r²SCAN": {"bader_charge_without_and_with_the_hole_e": [-0.01, -1.12], "species'_gain_of_bader_electrons_with_the_hole": 0.05, "correction_for_the_hole's_images_already_included_eV": 2.49}}], "agreement_of_the_functionals": {"shifts_whose_sign_they_agree_on": 4, "shifts_whose_sign_they_disagree_on": 0, "their_mean_span": "0.05 eV, or 8% of the shifts' mean size"}, "clean_face's_top_atoms'_binding_energies_in_r²SCAN_eV": ["C bonded to 3 H and Si, 0.0 Å deep: 289.00", "C bonded to 3 H and Si, 0.8 Å deep: 288.84", "C bonded to 3 H and Si, 1.9 Å deep: 288.60"], "structure": {"about": "In Å, with z along the outward normal. The atoms with lines are numbered, and the rest of the species and the slab's nearest atoms follow.", "cell_ang": [[12.857, 0.0, 0.0], [-2.052, 12.692, 0.0], [0.0, 0.0, 25.0]], "atoms": ["N1 0.00 0.00 0.00", "C2 -0.08 -0.07 1.47", "C3 -1.33 0.58 2.03", "C4 -2.68 1.16 4.09", "C -1.39 0.56 3.55", "H -2.79 2.20 3.77", "H -3.55 0.62 3.72", "H -2.71 1.14 5.18", "H -0.53 1.10 3.95", "H -1.29 -0.47 3.90", "H -1.39 1.62 1.67", "H -2.21 0.08 1.62", "H 0.81 0.42 1.87", "H -0.03 -1.12 1.77", "H -0.90 -0.25 -0.40", "H 0.15 0.97 -0.28", "H 1.06 -0.84 -0.78", "H 2.93 0.14 1.92", "H -4.24 -0.67 1.02", "H -1.41 -2.66 0.84", "H 0.54 2.84 2.07", "H -1.89 3.89 1.74", "O 1.74 2.64 -0.70", "H 2.15 2.25 2.48", "O -1.23 -0.14 -2.77", "H -2.27 -2.32 2.35", "H 2.72 0.43 0.18", "O 1.78 -1.40 -1.29", "O -2.01 1.90 -1.39", "H -3.46 -0.94 -0.53", "C 3.45 0.34 0.98", "C 1.59 3.11 2.12", "C -4.23 -1.32 0.15", "C -2.20 -3.02 1.51", "Si -2.04 1.25 -2.88", "H -1.89 5.18 2.95", "H -2.36 2.80 -1.27", "Si -1.27 -1.66 -3.34", "O -2.18 -2.56 -2.36", "Si 1.90 2.91 -2.29"]}, "run_times": ["the ground state of a slab in VASP, in PBEsol and then r²SCAN and then HSE06, with its answer to a field (176 atoms): 2,495 s on 16 vCPUs (AMD EPYC).", "a core hole of a slab in VASP, in PBEsol and then r²SCAN and then HSE06, 4 runs (176 atoms): 1,194 to 1,679 s each on 16 vCPUs (AMD EPYC)."]}